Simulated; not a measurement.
{"formula": "La3Pd4Au2", "space_group": "C2/m", "property": "Bader charges", "method": {"name": "r²SCAN, with Bader's analysis of the density", "program": "our DFT code", "known_error": "In our tests on over 100 crystals, our DFT code's and VASP's mean charges of an element differed by 0.01 e in the median, and by about 0.3 e at most, in perchlorates, where our DFT code's match a calculation with all the electrons."}, "notes": ["Sites are numbered by element in the order of the structure's list, and are given only where an element's atoms differ by 0.05 e or more.", "A Bader charge is not an oxidation state: in a salt it's usually smaller, and in an alloy it also counts how the atoms share the space.", "Our own script averages the atoms' charges, and gives any maximum of the density on a bond between two like atoms of a non-metal or metalloid to those atoms.", "Electrons between the atoms, as in an electride, count as an atom's unless the density has a maximum there.", "The values leave out spin–orbit coupling."], "structure": {"cell": {"a": 11.358, "b": 4.337, "c": 9.271, "beta": 114.99}, "sites": [["La", "2a", 0, 0, 0], ["La", "4i", 0.3519, 0, 0.3141], ["Pd", "4i", 0.0804, 0, 0.4283], ["Pd", "4i", 0.2893, 0, 0.9467], ["Au", "4i", 0.3641, 0, 0.7054]], "relaxed_in": "r²SCAN", "starting_structure": "a calculated one from the Alexandria database"}, "values": {"mean_charges_e": {"La": 1.62, "Pd": -0.78, "Au": -0.87}, "charges_of_unlike_sites_e": {"Pd1": -0.7, "Pd2": -0.86}, "mean_basin_volumes_Å3": {"La": 21.6, "Pd": 22.8, "Au": 25.5}}, "ground_state": {"method": "r²SCAN", "program": "our DFT code", "energy_above_hull_meV_per_atom": 49, "magnetic_order": "none"}, "run_times": {"this_property": ["Our DFT code, r²SCAN single point with Bader charges (9 atoms, 480 k-points): 17 s on 16 vCPUs (AMD EPYC)."]}}